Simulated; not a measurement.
{"material": "ErSi on AlN(10-10)", "family": "contacts to nitride semiconductors", "design": {"semiconductor": "AlN", "face": "(10-10)", "contact": "ErSi"}, "name": "ErSi on AlN(10-10)", "semiconductor": "AlN", "semiconductor_face": "(10-10)", "contact": "ErSi", "contact_structure": "CrB type", "contact_space_group": "Cmcm", "spin": "none, so any magnetic order is left out", "terminating_element": null, "segregated_element": null, "method": "Periodic cells of alternating semiconductor and contact, each with two interfaces and its own orientation of the contact, which takes the strain. The learned potential PET-MAD chose each cell's endings and arrangement. Our DFT code then relaxed all but the semiconductor's middle in r²SCAN (PAW, 480 eV). A barrier joins r²SCAN's Fermi level to the bulk's HSE06 band edges through the electrostatic potential in that middle, with spin–orbit coupling in the valence edge. It and the interface energy are means of the cell's two interfaces. The interface energy is against the bulk semiconductor and the strained contact, whose strain energy is the learned potential's, at the chemical potentials given, which are in the middle of any range that is left free, and against the pure element for any added atoms. That with no reservoir has each cell at the potentials that favour it least, of those that the two crystals allow. A relaxation has settled once its forces are under 0.12 eV/Å and the next step promises under 0.03 eV, or once they are under 0.35 eV/Å and two steps have gained under 0.03 eV.", "check_against_measurements": {"summary": "This method failed its comparison with measurements on such contacts. Against published electron barriers of 13 contacts on GaN and AlN, it was 1.16 eV off (root mean square), though studies of n-type and p-type layers differ by more than that among themselves. Within one study, the difference between two contacts was 1.00 eV off, which is worse than the 0.42 eV of predicting none. AlGaN₂, BN, most compounds and interface energies are unchecked. That comparison came before the search was made to favour stoichiometric faces, and a rerun of most of its cases was still worse than predicting none. The calculated gaps of GaN and AlN are 3.15 and 5.61 eV, against a measured 3.43 (Liu et al., MRS Proceedings) and 6.02 (Physical Review B 82, 075208, 2010). So these values are this method's, and aren't known to be a real contact's.", "properties": {}}, "known_limit": "Where our DFT code holds a lanthanide's 4f shell in the core, it uses pslibrary's PAW files with an added f projector. That projector was set by agreement with VASP, so a repeat in VASP isn't wholly independent.", "notes": ["with one cell, the barrier is that of the arrangement found, and another search could give a different one", "the 4f electrons of Er are held in the core, as for a trivalent atom", "every interface is clean and at 0 K; the search lets the outer 3 to 4 Å of each crystal mix, which for a reactive metal can take up most or all of the contact, as that may be only 11 Å thick", "the search is short and can miss the lowest arrangement, and the barriers have no image lowering or band bending", "the k-mesh is shifted to leave out the zone's centre, so states at a band's very edge aren't sampled; a negative barrier means that the Fermi level lies in the band, and its size is rough", "VASP supplied the band edges' small steps from the k-mesh to the true extrema, and the spin–orbit shift", "the learned potential was given Y in place of Er", "in choosing the cells, any more or less N than a stoichiometric face has was priced at whichever end of the semiconductor's range of chemical potentials favours it least"], "electron_barrier_eV": 2.32, "hole_barrier_eV": 3.29, "hse06_band_gap_eV": 5.61, "interface_energy_J_per_m2": 1.28, "interface_energy_with_no_reservoir_J_per_m2": 1.28, "values_are": "means over the cells", "cells_without_a_result": 0, "barrier_standard_error_eV": 0.27, "barrier_standard_error_is": "from the 0.27 eV by which such a contact's cells usually scatter", "chemical_potentials_against_the_elements_eV": {"Al": -1.63, "N": -1.63, "Er": -0.9, "Si": -0.9}, "cells": [{"contact_face": "(001)", "contact_strains_percent": [-1.9, -4.3], "area_angstrom2": 61.8, "formula": "Al72Er21N72Si21", "electron_barrier_eV": 2.32, "hole_barrier_eV": 3.29, "interface_energy_J_per_m2": 1.28, "k_mesh": [4, 4, 1], "largest_force_eV_per_angstrom": 0.098, "relaxation_settled": true, "thickest_mixed_layer_angstrom": 0.0, "contact_atoms": 42, "contact_atoms_over_3.6_angstrom_from_the_semiconductors": 30, "structure_from_the_learned_potential": {"lattice_angstrom": [[6.212, 4.974, 0.0], [-6.212, 4.974, 0.0], [-0.509, 2.487, 38.905]], "species": ["Er", "Er", "Er", "Si", "Si", "Si", "Si", "Si", "Si", "Er", "Er", "Er", "N", "N", "Al", "Al", "N", "N", "Al", "Al", "N", "N", "N", "Al", "Al", "Al", "N", "Al", "N", "Al", "Al", "Al", "N", "N", "Al", "N", "N", "N", "N", "N", "Al", "Al", "Al", "Al", "Al", "N", "Al", "N", "Al", "N", "Al", "N", "Al", "N", "Al", "N", "Al", "N", "Al", "N", "Al", "N", "Al", "N", "Al", "N", "Al", "N", "Al", "N", "Al", "N", "Al", "N", "Al", "N", "Al", "N", "Al", "N", "Al", "N", "Al", "N", "Al", "N", "Al", "N", "Al", "N", "Al", "N", "Al", "N", "Al", "N", "Al", "N", "Al", "N", "Al", "N", "Al", "N", "Al", "N", "Al", "N", "Al", "N", "Al", "N", "Al", "N", "Al", "N", "Al", "N", "Al", "N", "Al", "N", "Al", "N", "Al", "Al", "Al", "Al", "N", "N", "N", "N", "N", "Al", "N", "N", "Al", "Al", "Al", "N", "Al", "N", "Al", "Al", "Al", "N", "N", "N", "Al", "Al", "N", "N", "Al", "Al", "N", "N", "Er", "Er", "Er", "Si", "Si", "Si", "Si", "Si", "Si", "Er", "Er", "Er", "Er", "Er", "Er", "Si", "Si", "Si", "Er", "Er", "Er", "Si", "Si", "Si", "Er", "Er", "Er", "Si", "Si", "Si"], "cartesian_positions_angstrom": [[-1.547, 4.706, -15.578], [2.605, 4.716, -15.527], [-5.702, 4.717, -15.525], [0.485, 6.883, -15.469], [-3.586, 6.882, -15.47], [-1.55, 1.886, -15.425], [-3.607, 5.387, -13.689], [0.508, 5.387, -13.688], [4.662, 5.434, -13.503], [2.567, 7.521, -13.343], [0.548, 2.547, -13.34], [-1.551, 7.487, -13.112], [-0.055, 8.029, -11.245], [3.158, 3.054, -11.245], [-3.136, 4.967, -11.195], [0.028, 4.966, -11.195], [-3.139, 3.091, -11.205], [0.032, 3.09, -11.204], [3.155, 4.919, -11.192], [-0.053, 9.893, -11.191], [-1.554, 5.578, -10.372], [-4.698, 5.568, -10.356], [1.59, 5.568, -10.355], [-1.554, 2.498, -10.359], [1.516, 7.474, -10.32], [1.588, 2.5, -10.318], [4.657, 5.569, -10.282], [-1.554, 7.479, -10.223], [-1.554, 3.078, -8.552], [-1.554, 4.963, -8.518], [-4.674, 4.976, -8.511], [1.567, 4.977, -8.511], [1.537, 8.054, -8.535], [1.567, 3.081, -8.534], [4.658, 4.99, -8.473], [-1.554, 8.062, -8.476], [-3.108, 5.566, -7.647], [-0.0, 5.566, -7.647], [0.004, 0.604, -7.619], [3.1, 5.578, -7.619], [-0.0, 2.502, -7.629], [3.105, 7.476, -7.629], [-3.113, 7.465, -7.599], [0.006, 7.465, -7.599], [0.001, 4.984, -5.823], [-0.0, 3.088, -5.843], [-3.106, 4.984, -5.823], [-3.106, 3.088, -5.843], [3.104, 4.988, -5.814], [3.104, 3.088, -5.829], [0.002, 0.014, -5.814], [0.002, 8.061, -5.829], [-1.553, 2.501, -4.931], [4.659, 5.576, -4.931], [1.553, 7.475, -4.931], [1.553, 5.576, -4.931], [1.553, 2.501, -4.931], [-4.659, 5.576, -4.931], [-1.553, 7.475, -4.931], [-1.553, 5.576, -4.931], [1.553, 4.988, -3.138], [1.553, 3.089, -3.138], [-1.553, 4.988, -3.138], [-1.553, 3.089, -3.138], [4.659, 4.988, -3.138], [-1.553, 8.062, -3.138], [-4.659, 4.988, -3.138], [1.553, 8.062, -3.138], [0.0, 2.501, -2.242], [0.0, 0.602, -2.242], [-3.106, 2.501, -2.242], [3.106, 5.576, -2.242], [3.106, 2.501, -2.242], [-3.106, 5.576, -2.242], [0.0, 7.475, -2.242], [0.0, 5.576, -2.242], [3.106, 4.988, -0.448], [3.106, 3.089, -0.448], [0.0, 4.988, -0.448], [0.0, 3.089, -0.448], [0.0, 0.014, -0.448], [0.0, 8.062, -0.448], [-3.106, 4.988, -0.448], [-3.106, 3.089, -0.448], [1.553, 2.501, 0.448], [-4.659, 5.576, 0.448], [-1.553, 2.501, 0.448], [4.659, 5.576, 0.448], [-1.553, 7.475, 0.448], [-1.553, 5.576, 0.448], [1.553, 7.475, 0.448], [1.553, 5.576, 0.448], [4.659, 4.988, 2.242], [-1.553, 8.062, 2.242], [1.553, 4.988, 2.242], [1.553, 3.089, 2.242], [-4.659, 4.988, 2.242], [1.553, 8.062, 2.242], [-1.553, 4.988, 2.242], [-1.553, 3.089, 2.242], [3.106, 2.501, 3.138], [-3.106, 5.576, 3.138], [0.0, 2.501, 3.138], [0.0, 0.602, 3.138], [0.0, 7.475, 3.138], [0.0, 5.576, 3.138], [-3.106, 2.501, 3.138], [3.106, 5.576, 3.138], [0.0, 0.014, 4.931], [0.0, 8.062, 4.931], [3.106, 4.988, 4.931], [3.106, 3.089, 4.931], [-3.106, 4.988, 4.931], [-3.106, 3.089, 4.931], [0.0, 4.988, 4.931], [0.0, 3.089, 4.931], [-1.555, 7.476, 5.814], [-1.555, 5.575, 5.829], [1.554, 2.498, 5.823], [-4.659, 5.576, 5.843], [1.555, 7.476, 5.814], [1.555, 5.576, 5.829], [-1.553, 2.498, 5.823], [4.658, 5.576, 5.843], [-1.559, 4.98, 7.599], [1.561, 4.98, 7.599], [-4.658, 4.991, 7.629], [4.66, 4.991, 7.629], [-1.557, 8.067, 7.618], [1.559, 8.066, 7.619], [1.555, 3.081, 7.647], [-1.553, 3.081, 7.647], [0.0, 5.578, 8.476], [0.001, 7.48, 8.472], [-3.09, 5.57, 8.534], [3.092, 5.57, 8.535], [-3.09, 7.466, 8.511], [3.093, 7.466, 8.512], [0.002, 2.479, 8.518], [0.001, 0.594, 8.552], [0.002, 4.994, 10.222], [0.002, 8.059, 10.279], [-3.068, 4.99, 10.318], [3.072, 4.99, 10.32], [0.002, 9.962, 10.357], [3.146, 3.084, 10.354], [-3.141, 3.084, 10.356], [0.002, 3.094, 10.372], [1.502, 7.41, 11.189], [-1.499, 7.41, 11.189], [-4.624, 5.58, 11.205], [4.628, 5.58, 11.205], [1.584, 2.483, 11.197], [-1.58, 2.483, 11.197], [1.5, 5.546, 11.244], [-1.498, 5.545, 11.246], [0.008, 5.008, 13.11], [-4.101, 5.041, 13.339], [4.132, 5.042, 13.344], [0.014, 7.926, 13.502], [2.07, 2.908, 13.69], [-2.042, 2.905, 13.694], [0.015, 9.349, 15.428], [2.047, 4.398, 15.479], [-2.025, 4.399, 15.478], [-2.044, 7.208, 15.53], [2.072, 7.206, 15.529], [0.014, 2.222, 15.582], [0.011, 5.025, 17.515], [4.152, 5.014, 17.491], [-4.122, 5.014, 17.492], [0.016, 7.857, 17.491], [-2.061, 2.878, 17.506], [2.087, 2.878, 17.505], [0.011, 2.211, 19.454], [-2.054, 7.185, 19.454], [2.084, 7.186, 19.454], [0.016, 9.327, 19.446], [-2.062, 4.354, 19.464], [2.083, 4.353, 19.455], [0.018, 5.011, 21.418], [4.157, 5.022, 21.396], [-4.133, 5.013, 21.418], [0.018, 7.849, 21.405], [-2.058, 2.879, 21.42], [2.082, 2.875, 21.407]]}, "structure_relaxed_in_r2scan": {"lattice_angstrom": [[6.212, 4.974, 0.0], [-6.212, 4.974, 0.0], [-0.51, 2.477, 38.603]], "species": ["Er", "Er", "Er", "Si", "Si", "Si", "Si", "Si", "Si", "Er", "Er", "Er", "N", "N", "Al", "Al", "N", "N", "Al", "Al", "N", "N", "N", "Al", "Al", "Al", "N", "Al", "N", "Al", "Al", "Al", "N", "N", "Al", "N", "N", "N", "N", "N", "Al", "Al", "Al", "Al", "Al", "N", "Al", "N", "Al", "N", "Al", "N", "Al", "N", "Al", "N", "Al", "N", "Al", "N", "Al", "N", "Al", "N", "Al", "N", "Al", "N", "Al", "N", "Al", "N", "Al", "N", "Al", "N", "Al", "N", "Al", "N", "Al", "N", "Al", "N", "Al", "N", "Al", "N", "Al", "N", "Al", "N", "Al", "N", "Al", "N", "Al", "N", "Al", "N", "Al", "N", "Al", "N", "Al", "N", "Al", "N", "Al", "N", "Al", "N", "Al", "N", "Al", "N", "Al", "N", "Al", "N", "Al", "N", "Al", "N", "Al", "Al", "Al", "Al", "N", "N", "N", "N", "N", "Al", "N", "N", "Al", "Al", "Al", "N", "Al", "N", "Al", "Al", "Al", "N", "N", "N", "Al", "Al", "N", "N", "Al", "Al", "N", "N", "Er", "Er", "Er", "Si", "Si", "Si", "Si", "Si", "Si", "Er", "Er", "Er", "Er", "Er", "Er", "Si", "Si", "Si", "Er", "Er", "Er", "Si", "Si", "Si", "Er", "Er", "Er", "Si", "Si", "Si"], "cartesian_positions_angstrom": [[-1.549, 4.738, -15.505], [2.604, 4.742, -15.465], [-5.708, 4.743, -15.458], [0.486, 6.929, -15.4], [-3.588, 6.928, -15.401], [-1.551, 1.922, -15.344], [-3.62, 5.394, -13.637], [0.521, 5.396, -13.636], [4.658, 5.435, -13.45], [2.586, 7.532, -13.336], [0.523, 2.557, -13.333], [-1.545, 7.497, -13.086], [-0.065, 8.053, -11.217], [3.17, 3.079, -11.22], [-3.138, 4.972, -11.208], [0.033, 4.973, -11.208], [-3.144, 3.096, -11.201], [0.038, 3.097, -11.202], [3.164, 4.939, -11.201], [-0.057, 9.912, -11.199], [-1.553, 5.585, -10.365], [-4.696, 5.578, -10.342], [1.591, 5.578, -10.342], [-1.553, 2.504, -10.373], [1.511, 7.484, -10.332], [1.596, 2.511, -10.332], [4.659, 5.584, -10.26], [-1.554, 7.49, -10.22], [-1.553, 3.087, -8.544], [-1.553, 4.97, -8.536], [-4.674, 4.983, -8.527], [1.568, 4.983, -8.527], [1.539, 8.06, -8.525], [1.567, 3.086, -8.525], [4.659, 4.997, -8.482], [-1.553, 8.067, -8.459], [-3.107, 5.57, -7.643], [0.001, 5.57, -7.643], [0.006, 0.608, -7.612], [3.1, 5.581, -7.612], [-0.0, 2.506, -7.638], [3.106, 7.48, -7.638], [-3.114, 7.469, -7.603], [0.008, 7.47, -7.604], [0.0, 4.985, -5.833], [-0.0, 3.089, -5.836], [-3.106, 4.985, -5.833], [-3.106, 3.089, -5.836], [3.104, 4.989, -5.822], [3.103, 3.088, -5.82], [0.002, 0.016, -5.822], [0.002, 8.062, -5.82], [-1.553, 2.501, -4.931], [4.659, 5.576, -4.931], [1.553, 7.475, -4.931], [1.553, 5.576, -4.931], [1.553, 2.501, -4.931], [-4.659, 5.576, -4.931], [-1.553, 7.475, -4.931], [-1.553, 5.576, -4.931], [1.553, 4.988, -3.138], [1.553, 3.089, -3.138], [-1.553, 4.988, -3.138], [-1.553, 3.089, -3.138], [4.659, 4.988, -3.138], [-1.553, 8.062, -3.138], [-4.659, 4.988, -3.138], [1.553, 8.062, -3.138], [0.0, 2.501, -2.242], [0.0, 0.602, -2.242], [-3.106, 2.501, -2.242], [3.106, 5.576, -2.242], [3.106, 2.501, -2.242], [-3.106, 5.576, -2.242], [0.0, 7.475, -2.242], [0.0, 5.576, -2.242], [3.106, 4.988, -0.448], [3.106, 3.089, -0.448], [0.0, 4.988, -0.448], [0.0, 3.089, -0.448], [0.0, 0.014, -0.448], [0.0, 8.062, -0.448], [-3.106, 4.988, -0.448], [-3.106, 3.089, -0.448], [1.553, 2.501, 0.448], [-4.659, 5.576, 0.448], [-1.553, 2.501, 0.448], [4.659, 5.576, 0.448], [-1.553, 7.475, 0.448], [-1.553, 5.576, 0.448], [1.553, 7.475, 0.448], [1.553, 5.576, 0.448], [4.659, 4.988, 2.242], [-1.553, 8.062, 2.242], [1.553, 4.988, 2.242], [1.553, 3.089, 2.242], [-4.659, 4.988, 2.242], [1.553, 8.062, 2.242], [-1.553, 4.988, 2.242], [-1.553, 3.089, 2.242], [3.106, 2.501, 3.138], [-3.106, 5.576, 3.138], [0.0, 2.501, 3.138], [0.0, 0.602, 3.138], [0.0, 7.475, 3.138], [0.0, 5.576, 3.138], [-3.106, 2.501, 3.138], [3.106, 5.576, 3.138], [0.0, 0.014, 4.931], [0.0, 8.062, 4.931], [3.106, 4.988, 4.931], [3.106, 3.089, 4.931], [-3.106, 4.988, 4.931], [-3.106, 3.089, 4.931], [0.0, 4.988, 4.931], [0.0, 3.089, 4.931], [-1.555, 7.476, 5.823], [-1.555, 5.575, 5.821], [1.553, 2.498, 5.834], [-4.659, 5.576, 5.837], [1.555, 7.476, 5.823], [1.556, 5.575, 5.821], [-1.553, 2.498, 5.834], [4.659, 5.576, 5.837], [-1.561, 4.983, 7.605], [1.562, 4.983, 7.606], [-4.659, 4.994, 7.639], [4.66, 4.994, 7.64], [-1.559, 8.068, 7.613], [1.559, 8.068, 7.613], [1.554, 3.083, 7.644], [-1.554, 3.083, 7.644], [0.0, 5.581, 8.461], [0.0, 7.484, 8.484], [-3.092, 5.574, 8.526], [3.092, 5.574, 8.527], [-3.09, 7.471, 8.529], [3.091, 7.471, 8.53], [0.0, 2.484, 8.538], [0.0, 0.6, 8.547], [0.001, 5.003, 10.222], [0.0, 8.071, 10.263], [-3.063, 4.998, 10.334], [3.064, 4.997, 10.336], [0.001, 9.965, 10.376], [3.144, 3.091, 10.344], [-3.143, 3.091, 10.346], [0.001, 3.098, 10.368], [1.495, 7.425, 11.203], [-1.495, 7.424, 11.202], [-4.62, 5.583, 11.205], [4.623, 5.583, 11.206], [1.586, 2.484, 11.212], [-1.585, 2.486, 11.212], [1.488, 5.565, 11.222], [-1.488, 5.565, 11.221], [0.002, 5.008, 13.09], [-4.127, 5.042, 13.338], [4.149, 5.042, 13.34], [0.012, 7.919, 13.455], [2.079, 2.906, 13.64], [-2.062, 2.906, 13.644], [0.011, 9.378, 15.35], [2.046, 4.436, 15.408], [-2.028, 4.438, 15.407], [-2.046, 7.225, 15.463], [2.066, 7.224, 15.472], [0.008, 2.246, 15.51], [0.007, 5.039, 17.391], [4.153, 5.029, 17.355], [-4.131, 5.032, 17.367], [0.011, 7.852, 17.397], [-2.066, 2.881, 17.397], [2.084, 2.886, 17.398], [0.007, 2.267, 19.311], [-2.058, 7.241, 19.3], [2.08, 7.242, 19.305], [0.012, 9.39, 19.298], [-2.063, 4.417, 19.313], [2.08, 4.416, 19.306], [0.008, 5.026, 21.257], [4.154, 5.036, 21.221], [-4.132, 5.029, 21.246], [0.015, 7.851, 21.213], [-2.062, 2.876, 21.213], [2.077, 2.883, 21.212]]}}], "run_times": ["structure search with the learned potential PET-MAD (186 atoms): 822 s on 16 vCPUs (AMD EPYC).", "r²SCAN relaxation in our DFT code (186 atoms): 196 s on 16 vCPUs (AMD EPYC).", "r²SCAN single point in our DFT code (186 atoms): 660 s on 16 vCPUs (Intel Xeon)."]}